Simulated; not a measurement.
{"material": "amorphous InGaZnO₄", "defect": "interstitial F", "method": "These results are calculated by density functional theory, in the hybrid HSE06 unless a key names another functional. The film is modelled by 6 periodic cells, with no surface, which were chosen from 8 for a low energy and a wide gap. First the learned potential PET-MAD-S 1.6 quenched them from the melt at about 60 K/ps, with springs to keep hot anions from pairing. r²SCAN then aged each by keeping whichever of over 100 local disturbances lowered it, and r²SCAN+rVV10 relaxed it to zero stress. Plain r²SCAN then relaxed its atoms once more. Each site is a random hollow of a cell. The film only relaxes about the defect, and isn't melted or annealed with it, so an impurity that was there during growth may be bonded otherwise. The search can move the defect by a bond or more, and to another place at each charge. Our plane-wave PAW DFT code relaxed each charge at fixed volume and spin, first in r²SCAN (500 eV) from distorted starts and from the neighbouring charges' structures, and then in HSE06 (450 eV) from the best of those, at the k-point (¼, ¼, ¼), with Γ too for the band edges. Spin–orbit coupling and zero-point motion are left out. Charged cells have Kumagai and Oba's correction, and vertical levels that of Gake et al., both in our own code, with the film's dielectric constants from perturbation theory in r²SCAN, at Γ in one to three of its cells.", "known_error": "In our tests, mostly on vacancies, H and main-group guests in oxides and nitrides, a site's thermodynamic level in HSE06 moved by 0.05 eV in VASP at the same structures (root mean square), by 0.2 in a cell four times as large, and by 0.2 with 60% more starts, which moved a mean of six sites by 0.1. Most hardly moved, and a few by 1 eV or more. Those starts moved HSE06's vertical levels by 0.4 eV, and formation energies in both HSE06 and r²SCAN by 0.2, apart from two sites in Si₃N₄. Where we compared them, HSE06's gaps of such cells lay from about 1.5 eV under measured ones (SiO₂ and AlN) to about 1 over (Nb₂O₅), so whether a level near an edge is in a real film's gap isn't settled.", "check_against_measurements": "In HSE06, eleven vertical levels in amorphous oxides were 0.9 eV from measured absorption, photoemission and detrapping energies (root mean square), which misses our bar of 0.6, though an absorption also has the attraction that these leave out. The error in a change was 1.2 eV, against 2.1 for predicting none. HSE06's thermodynamic levels in two silicate glasses failed against redox potentials in melts: under 80% of pairs were in order, and changes were worse than predicting none. A melt compensates each charge and these cells don't, and the errors follow the defect's charge, by about 1 eV for each unit.", "definitions": "A level is the Fermi level at which two relaxed charges are equal in energy, whatever barrier lies between them. A vertical level keeps the atoms of its first charge, and has no attraction between electron and hole. Each method's edges are its own highest filled and lowest empty levels of the same cell with nothing added. They can be tail states, and they and the film's own traps can lie on the miscoordinated atoms that a fast quench leaves. U is the level at which a charge gains an electron less that at which it loses one. It is given only at sites where every carrier is on or beside the defect, so its mean needn't be the difference of the mean levels. A carrier counts as spread if under about half of it lies in a sphere of 15 atoms' volume. So small a cell can't hold a shallow, hydrogen-like state. A state with no unpaired electron is spin-restricted. Each method has its own state of each charge, which is the lowest that it found, except that one with a spread carrier has to be 0.7 eV lower to count, and one with a carrier trapped elsewhere 0.5 eV. Charges that weren't tried can be lower, as the film itself can trap further carriers. A bond is any contact within 0.45 Å of the covalent radii's sum that no third atom bridges at over 80°. Formation energies have the Fermi level at the method's own valence edge, and exchange atoms with F₂ molecules. They leave out what the glass itself gained, where undoing the defect shows a gain. An atom's spin or share is that in its Voronoi cell.", "charges_tried": ["0", "−1"], "site": "3 of 6", "place_angstrom": [8.72, 3.71, 7.95], "the_host_cells_atoms_by_number_of_bonds_in_r2scan": {"Ga": {"4": 9, "5": 6}, "In": {"5": 5, "6": 10}, "O": {"3": 24, "4": 36}, "Zn": {"4": 10, "5": 5}}, "structure_before_relaxing_made_from_the_r2scan_host": {"lattice_angstrom": [[11.193, -0.262, -0.136], [-0.263, 10.803, -0.078], [-0.131, -0.079, 10.673]], "positions_angstrom": {"Ga1": [0.13, 7.38, 0.63], "Ga2": [2.57, 9.74, 6.59], "Ga3": [3.86, 1.04, 4.49], "Ga4": [5.54, 6.13, 0.78], "Ga5": [6.96, 1.76, 7.5], "Ga6": [9.32, 9.32, 11.38], "Ga7": [7.17, 3.53, 2.09], "Ga8": [4.3, 9.15, 3.38], "Ga9": [9.48, 0.46, 6.67], "Ga10": [1.56, 3.1, 3.45], "Ga11": [9.74, 8.74, 3.86], "Ga12": [3.21, 8.13, 0.65], "Ga13": [6.94, 7.1, 3.56], "Ga14": [5.36, 2.3, 10.32], "Ga15": [8.97, 8.47, 6.85], "In16": [2.09, 1.77, 6.79], "In17": [7.76, 2.2, 4.61], "In18": [4.68, 3.79, 7.03], "In19": [1.55, 6.71, 3.29], "In20": [4.29, 6.9, 5.77], "In21": [10.52, 3.91, 1.05], "In22": [4.56, 4.21, 3.6], "In23": [0.8, 10.43, 9.0], "In24": [10.08, 5.67, 8.34], "In25": [3.47, 1.12, 1.37], "In26": [7.38, 5.16, 6.05], "In27": [1.71, 4.87, 6.41], "In28": [4.36, 10.01, 8.98], "In29": [6.05, 9.75, 5.97], "In30": [10.47, 2.58, 8.89], "O31": [6.67, 5.79, 10.16], "O32": [5.87, 8.57, 9.52], "O33": [6.16, 5.68, 4.44], "O34": [0.9, 1.2, 2.87], "O35": [2.98, 0.22, 8.07], "O36": [9.38, 7.53, 10.98], "O37": [10.04, 7.03, 6.79], "O38": [8.85, 4.21, 4.88], "O39": [2.71, 8.86, 9.72], "O40": [5.22, -0.16, 4.45], "O41": [5.42, 5.82, 7.2], "O42": [2.51, 4.77, 2.8], "O43": [8.6, 4.72, 1.95], "O44": [3.66, 4.84, 5.39], "O45": [9.15, 9.92, 8.02], "O46": [8.77, 7.16, 3.83], "O47": [5.62, 4.69, 1.85], "O48": [3.22, 7.77, 4.12], "O49": [0.42, 6.83, 9.6], "O50": [-0.2, 3.56, 3.12], "O51": [3.35, 2.34, 3.22], "O52": [8.77, 1.85, 7.92], "O53": [-0.13, 6.12, 1.99], "O54": [9.45, 4.27, 9.84], "O55": [0.45, 5.91, 4.91], "O56": [8.03, 5.49, 7.95], "O57": [7.86, 10.2, 0.2], "O58": [9.86, 1.55, 5.19], "O59": [4.2, 8.91, 6.79], "O60": [9.37, 9.59, 5.44], "O61": [5.9, 2.95, 8.68], "O62": [3.92, 3.08, 0.32], "O63": [7.15, 2.77, 0.35], "O64": [11.04, 4.04, 7.35], "O65": [5.83, 8.32, 4.36], "O66": [7.58, 0.6, 5.98], "O67": [0.3, 1.29, 7.91], "O68": [6.65, 3.17, 6.26], "O69": [9.58, 9.92, 2.47], "O70": [3.78, 6.37, 0.36], "O71": [10.19, 1.86, 0.18], "O72": [6.25, 0.13, 8.1], "O73": [2.97, 10.47, 2.74], "O74": [1.63, 8.0, 1.54], "O75": [8.46, 1.89, 2.61], "O76": [1.28, 3.08, 5.32], "O77": [-0.26, 9.97, 10.75], "O78": [1.03, 9.05, 7.35], "O79": [1.89, 1.07, 10.51], "O80": [2.33, 6.77, 6.89], "O81": [4.07, 2.02, 6.03], "O82": [2.71, 3.54, 7.93], "O83": [0.37, 8.59, 4.12], "O84": [4.63, 8.82, 1.57], "O85": [7.16, 8.22, 7.02], "O86": [6.14, 2.79, 3.45], "O87": [6.78, 7.31, 1.72], "O88": [5.08, 0.62, 0.07], "O89": [1.14, 3.99, 0.0], "O90": [2.34, 0.1, 5.33], "Zn91": [9.83, 5.36, 3.58], "Zn92": [2.28, 2.82, 9.67], "Zn93": [7.39, 9.79, 8.87], "Zn94": [10.49, 3.36, 5.53], "Zn95": [0.44, 1.03, 1.0], "Zn96": [2.74, 4.76, 0.84], "Zn97": [8.29, 6.26, 0.84], "Zn98": [6.44, 6.92, 8.48], "Zn99": [6.34, 9.05, 0.74], "Zn100": [7.48, 4.16, 9.4], "Zn101": [1.2, 10.24, 3.52], "Zn102": [8.39, 1.27, 0.77], "Zn103": [10.22, 1.29, 3.25], "Zn104": [0.48, 7.66, 5.94], "Zn105": [1.86, 7.53, 8.55], "F106": [8.72, 3.71, 7.95]}}, "gap_in_hse06_ev": 2.7, "gap_in_r2scan_ev": 1.5, "levels": [{"charges": "0/−1", "above_valence_edge_in_hse06_ev": 0.7, "below_conduction_edge_in_hse06_ev": 2.0, "above_valence_edge_in_r2scan_ev": 0.12, "notes_on_hse06": ["Here a carrier lies mainly on the film's atoms beyond the defect's first neighbours at charge 0, in a trap that the film has anyway or that the defect made."]}], "states_in_hse06": [{"charge": "0", "unpaired_electrons": 1, "carriers": "some trapped elsewhere in the film", "lowest_of_the_charges_tried_at_fermi_levels": "below 0.70 eV", "formation_energy_in_hse06_ev": -0.13, "formation_energy_in_r2scan_ev": -0.79, "bonds_of_the_added_F": "In at 2.12, Ga at 2.23 Å", "atoms_with_most_spin": [{"atom": "O75", "spin": 0.88, "from_the_added_atom_angstrom": 4.7, "bonds": "Zn at 2.01, Zn at 2.26, In at 2.32 Å"}], "unpaired_electrons_tried_in_either_method": [1], "starts": {"HSE06": 2, "r²SCAN": 20}, "largest_force_ev_per_angstrom": 0.019, "relaxed_positions_of_atoms_that_moved_over_0.15_angstrom": {"Ga7": [7.1, 3.7, 2.1], "Ga9": [9.65, 0.23, 6.46], "Ga11": [9.83, 8.63, 3.79], "Ga15": [8.89, 8.35, 6.82], "In17": [7.83, 2.26, 4.74], "In30": [10.14, 2.41, 8.8], "O32": [5.97, 8.69, 9.45], "O33": [6.14, 5.8, 4.54], "O45": [9.1, 9.85, 7.9], "O47": [5.55, 4.79, 1.97], "O52": [8.2, 1.38, 9.0], "O60": [9.41, 9.44, 5.37], "O63": [7.05, 2.85, 0.47], "O65": [6.04, 8.56, 4.2], "O66": [7.75, 0.65, 6.12], "O67": [0.09, 1.22, 7.78], "O69": [9.75, 9.92, 2.49], "O72": [6.06, 0.14, 7.9], "O85": [7.09, 8.11, 6.83], "O86": [6.27, 2.86, 3.51], "O89": [1.24, 4.11, 0.13], "Zn93": [7.43, 10.12, 8.9], "Zn102": [8.38, 1.41, 0.37], "Zn103": [10.34, 1.13, 3.23], "F106": [8.89, 2.84, 7.14]}}, {"charge": "−1", "unpaired_electrons": 0, "lowest_of_the_charges_tried_at_fermi_levels": "above 0.70 eV", "formation_energy_in_hse06_ev": 0.57, "formation_energy_in_r2scan_ev": -0.67, "correction_included_in_hse06_ev": 0.05, "bonds_of_the_added_F": "In at 2.11, Zn at 2.21, Ga at 2.21 Å", "other_minima": [{"uncorrected_energy_over_this_in_hse06_ev": 0.24, "unpaired_electrons": 0}], "unpaired_electrons_tried_in_either_method": [0], "starts": {"HSE06": 2, "r²SCAN": 10}, "largest_force_ev_per_angstrom": 0.015, "relaxed_positions_of_atoms_that_moved_over_0.15_angstrom": {"Ga9": [9.63, 0.2, 6.42], "Ga11": [9.82, 8.62, 3.77], "Ga15": [8.87, 8.33, 6.82], "In30": [10.08, 2.33, 8.87], "O32": [5.96, 8.68, 9.45], "O33": [6.11, 5.85, 4.58], "O45": [9.09, 9.85, 7.88], "O48": [3.38, 7.74, 4.08], "O52": [8.16, 1.36, 9.05], "O58": [9.94, 1.45, 5.08], "O60": [9.4, 9.4, 5.37], "O63": [7.06, 2.88, 0.43], "O65": [6.07, 8.61, 4.16], "O66": [7.74, 0.61, 6.12], "O67": [0.1, 1.22, 7.82], "O69": [9.76, 9.87, 2.45], "O72": [6.05, 0.13, 7.89], "O85": [7.08, 8.08, 6.83], "O89": [1.24, 4.1, 0.15], "Zn93": [7.44, 10.14, 8.92], "Zn94": [10.42, 3.28, 5.64], "Zn102": [8.34, 1.36, 0.59], "F106": [8.9, 2.79, 7.18]}}]}